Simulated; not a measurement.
{"formula": "Al2Sn(BO3)2F2", "space_group": "I4_1/amd", "property": "band gap under pressure", "method": {"name": "r²SCAN, from cells of slightly less and more volume with the shape and atoms relaxed, at 0 K", "program": "dft", "known_error": "In our tests of r²SCAN on nine mostly stiff crystals without moments, the gap's dE/d ln V was on average 1.0 eV from the measured one and its dE/dP 7 meV per GPa, though a soft crystal's error per GPa can be many times that."}, "notes": ["The slopes leave out spin–orbit coupling, which can change them.", "The remaining notes are on the crystal's structure and ground state.", "The gap in r²SCAN is typically 20 to 30% too narrow, by our tests."], "values": {"gap_slope_with_pressure_meV_per_GPa": -78.0, "gap_slope_with_log_volume_eV": 5.32, "least_direct_gap_slope_with_log_volume_eV": 5.1, "hydrostatic_bulk_modulus_GPa": 68.2}, "structure": {"origin_choice": 2, "cell": {"a": 11.868, "c": 10.301}, "sites": [["Al", "16f", 0.1229, 0, 0], ["Sn", "8e", 0, 0.25, 0.1565], ["B", "16h", 0, 0.0851, 0.7761], ["O", "16h", 0, 0.0138, 0.8801], ["O", "32i", 0.0957, 0.1276, 0.72], ["F", "16g", 0.2294, 0.4794, 0.875]], "relaxed_in": "r²SCAN", "starting_structure": "a measured one from the Crystallography Open Database"}, "ground_state": {"method": "r²SCAN", "program": "dft", "energy_above_hull_meV_per_atom": 0, "band_gap_eV": 4.69, "band_gap_with_spin_orbit_eV": 4.67, "magnetic_order": "none"}, "notes_on_the_results": {"notes": ["With 2% less and more volume (steps of 0.02 in ln V), and the shape and atoms relaxed, the pressure changes by +1.42 and −1.31 GPa, which is a bulk modulus of 68.2 GPa. Each 1% of volume changes a by 0.17% and c by 0.66%.", "The r²SCAN gap changes by −115 meV when squeezed and by +98 meV when stretched, so dE/d ln V is 5.32 eV and dE/dP is −78.0 meV per GPa.", "The least direct gap changes by −111 meV when squeezed and by +94 meV when stretched, so its dE/d ln V is 5.10 eV and its dE/dP is −74.8 meV per GPa."]}, "run_times": {"this_property": ["r²SCAN relaxation in a fixed cell, 5 runs (52 atoms, 4×4×4 k-mesh): from 30 s (4 steps) to 62 s (6 steps) on 16 vCPUs (AMD EPYC), summing to 3.9 min.", "r²SCAN single point with band energies, 3 runs (52 atoms, 3×3×3 k-mesh, bands at 26 k-points): 21 s each on 16 vCPUs (AMD EPYC), summing to 63 s.", "Together these used 79 vCPU-minutes."]}}